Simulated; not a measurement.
{"formula": "Co(H2SeO3)2Cl2·2H2O", "space_group": "P2_1/c", "property": "altermagnetism and spin splitting", "method": {"name": "r²SCAN+U+rVV10 (U = 2.3 eV on Co)", "program": "dft", "known_error": "Its classing of a given order agreed with a second analysis for all 137 antiferromagnets in our tests, so it is as sure as the calculated order and structure."}, "notes": ["The remaining notes are on the crystal's structure and ground state.", "In our tests on oxides, the gap in r²SCAN with a U missed measured ones by 0.5 eV on average, and was about as often too wide as too narrow.", "r²SCAN+U+rVV10 can choose the wrong magnetic order, or give one to a crystal that really has none."], "structure": {"cell": {"a": 5.088, "b": 14.396, "c": 6.338, "beta": 93.11}, "sites": [["Co", "2a", 0, 0, 0], ["H", "4e", 0.0888, 0.1915, 0.1973], ["H", "4e", 0.2406, 0.5631, 0.1602], ["H", "4e", 0.2797, 0.7375, 0.6815], ["H", "4e", 0.4272, 0.5856, 0.3593], ["Se", "4e", 0.3039, 0.1722, 0.7755], ["Cl", "4e", 0.2338, 0.5554, 0.8184], ["O", "4e", 0.0574, 0.2407, 0.3017], ["O", "4e", 0.2465, 0.1177, 0.0017], ["O", "4e", 0.2442, 0.5741, 0.3124], ["O", "4e", 0.4536, 0.749, 0.6242]], "relaxed_in": "r²SCAN+U+rVV10 (U = 2.3 eV on Co)", "starting_structure": "a calculated one from the Materials Project"}, "values": {"is_altermagnet": false, "largest_spin_moment_within_a_sphere_μB": 2.61, "best_other_order_less_best_altermagnet_meV_per_magnetic_atom": -1.2}, "ground_state": {"method": "r²SCAN+U+rVV10", "program": "dft", "energy_above_hull_meV_per_atom": 0, "magnetic_order": "antiferromagnetic"}, "notes_on_the_results": {"notes": ["In the calculated order, spins are opposed in all of the Co–Co pairs at 5.09 Å and in all at 6.34 Å. The real crystal's pattern can be another.", "It isn't an altermagnet, since a translation takes one spin's atoms to the other's, which makes the two spins' bands the same at every k-point. Of the orders that were searched, the best altermagnet lies 1.2 meV per Co higher."]}}